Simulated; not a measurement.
{"formula": "Y2Ir5GaB2", "space_group": "P4/mbm", "property": "Mössbauer parameters", "of": {"nucleus": "193Ir"}, "method": {"name": "r²SCAN", "program": "dft", "known_error": "These runs use's own PAW data, which differ from the ground state's."}, "notes": ["Spin–orbit coupling is left out, which can move the gradients at and beside Ir. In our tests it moved some heavy elements' by next to nothing, and Bi's in Bi₂Se₃ by over half.", "Where the asymmetry is near 1, the signs and Vzz's axis say little."], "structure": {"cell": {"a": 9.552, "c": 3.141}, "sites": [["Y", "4g", 0.1771, 0.6771, 0], ["Ir", "2c", 0, 0.5, 0.5], ["Ir", "8j", 0.0684, 0.2195, 0.5], ["Ga", "2a", 0, 0, 0], ["B", "4g", 0.3781, 0.8781, 0]], "relaxed_in": "r²SCAN", "starting_structure": "a calculated one from the Alexandria database"}, "values": {"sites": {"Ir1": {"isomer_shift_mm_per_s": 0.24, "quadrupole_splitting_mm_per_s": 2.67, "Vzz_1e21_V_per_m2": 15.2, "asymmetry": 0.93, "Vzz_axis": "along c"}, "Ir2": {"isomer_shift_mm_per_s": -0.35, "quadrupole_splitting_mm_per_s": 1.81, "Vzz_1e21_V_per_m2": 10.4, "asymmetry": 0.88, "Vzz_axis": "along c"}}, "mean_isomer_shift_mm_per_s": -0.23}, "ground_state": {"method": "r²SCAN", "program": "dft", "energy_above_hull_meV_per_atom": 15, "magnetic_order": "none"}, "notes_on_the_results": {"notes": ["The parameters are for atoms at rest. Velocities are for the γ ray of 73 keV. The splitting has the sign of eQVzz, for the ground level's tabulated quadrupole moment Q of +751 mb (Stone, IAEA, INDC(NDS)-0833, 2021). A site's number counts its element's sites in the structure's order.", "By Löwdin's projections in the DFT code, Ir1's d orbitals hold 7.88 electrons, and dxy + dx²−y² − (dxz + dyz)/2 − dz² is +0.05, with z along the axis of Vzz; Ir2's d orbitals hold 7.97 electrons, and dxy + dx²−y² − (dxz + dyz)/2 − dz² is +0.05, with z along the axis of Vzz. These counts move charge from anions to cations, so they compare only between sites with like neighbours, and to about 0.03 electron. A positive imbalance makes Vzz more positive, but uneven p orbitals, which aren't counted, often outweigh it.", "The isomer shift is against Ir metal, from the density at the nucleus by a straight line that is fitted to the measured shifts of 7 sites. So few sites make the known error itself unsure, and five of them are complex ions, which we calculated in salts of our own choice."]}, "run_times": {"this_property": ["r²SCAN single point with electric field gradients (20 atoms, 640 k-points): 1.7 min on 4 vCPUs (Intel Xeon).", "r²SCAN single point with electric field gradients on a coarser k-mesh as a check (20 atoms, 324 k-points): 78 s on 4 vCPUs (Intel Xeon).", "r²SCAN single point (20 atoms, 324 k-points): 24 s on 16 vCPUs (Intel Xeon).", "Together these used 18 vCPU-minutes."]}}